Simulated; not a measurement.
{"material": "I4₁/amd Mo₂N(001) on R-3m Y₂C(0001)", "family": "joints between two conductors", "design": {"substrate": "Y2C", "film": "Mo2N", "fit": 1}, "method": "One abrupt interface between two stoichiometric slabs in vacuum, at 0 K, with the film strained to the substrate. Indices are on the axes of each space group's standard setting. Each crystal was relaxed beforehand in r²SCAN+rVV10 in VASP. The learned potential PET-MAD ranked its faces and endings, and with D3 chose the arrangement, and but for magnetic metals and some other magnets set the film's thinning and inner displacements and each slab's far face, which DFT holds as they are. r²SCAN+rVV10 in our DFT code (PAW, 480 eV, dipole correction) relaxed up to 6 Å on each side of the interface, and the same atoms of each slab alone, for up to three pairs of endings. The values are those of the pair with the highest work of separation less the cost of its two cuts, which is the potential's less what the bare slabs gain in DFT.", "check_against_measurements": {"summary": "The works were compared with published values for 30 pairs. The 6 pairs of solid elements, whose values rest on estimated surface energies, were 0.27 J/m² off (root mean square), but the 24 of a metal on a carbide, nitride or boride, mostly measured as liquid drops and then raised by 28% (the median by which the solid metals' calculated surface energies exceed their liquids' measured surface tensions), were 1.3 J/m² too high on average, and their differences hardly beat predicting none (1.15 against 1.26 J/m²). The work functions of 41 faces, nearly all of elements, were 0.31 eV off, and 0.11 eV too low on average. Works between other compounds, and the distance, are unchecked. About a fifth of the library was added after this comparison: most of its magnets, ordered alloys and semimetals, every crystal of over 24 atoms, and those with Pr, Nd or a noble gas.", "properties": {"work of separation": {"bar": "missed, with an error in a change of 1.18 J/m², against a bar of 0.45 and 1.44 for predicting no change", "least_change_taken_as_resolved": "1.45 J/m²"}, "contact potential": {"bar": "missed, with an error in a change of 0.41 eV, against a bar of 0.30 and 0.82 for predicting no change", "least_change_taken_as_resolved": "0.45 eV"}}}, "warnings": ["Nothing tests how far the two crystals would react in time, or whether this interface could be grown. Other faces, endings or oxygen contents can give very different values."], "substrate": {"formula": "Y2C", "space_group": "R-3m", "lattice_lengths_A": [3.61, 3.61, 18.305], "face": "(0001)", "cells_in_the_ending": 1, "outer_planes_before_relaxing": "Y, C at 1.3 Å, Y at 2.7 Å", "on_the_relaxed_bare_face": "each element's outermost atom lies at a depth of 0.0 Å for Y and 1.2 Å for C", "bare_work_function_eV": 4.02}, "film": {"formula": "Mo2N", "space_group": "I4_1/amd", "lattice_lengths_A": [4.255, 4.255, 7.913], "face": "(001)", "cells_in_the_ending": 1, "outer_planes_before_relaxing": "Mo₂N, Mo₂N at 2.1 Å", "on_the_relaxed_bare_face": "each element's outermost atom lies at a depth of 0.0 Å for N and 0.3 Å for Mo", "note": "The lattice lengths are the unstrained crystal's, and the bare levels the strained film's.", "bare_work_function_eV": 3.7}, "fit": "3 cells of Mo₂N(001) on 5 of Y₂C(0001), with [110] along [10-10], in 56.4 Å² and 84 atoms; the film is strained by +3.9% and +0.0% in the plane and −1.7% along its normal", "values": {"work_of_separation_J_per_m2": 2.95, "shortest_distance_across_A": 2.48, "contact_potential_eV": -0.31}, "standard_errors": {}, "definitions": {"work_of_separation_J_per_m2": "The energy to part the interface into two relaxed slabs, with the film still strained.", "shortest_distance_across_A": "The shortest distance between an atom of the substrate and one of the film.", "contact_potential_eV": "The film's work function less the substrate's, on the bare faces that join."}, "search": ["the learned potential PET-MAD, with D3's dispersion, relaxed 32 placings, and has a work of separation of 2.97 J/m² for this one", "Y₂C ends, before relaxing and in one cell of its face, in Y, C at 1.3 Å, Y at 2.7 Å", "Mo₂N ends, before relaxing and in one cell of its face, in Mo₂N, Mo₂N at 2.1 Å"], "other_endings": [], "bonding": "shortest distance across 2.48 Å (N–Y, the film's atom first); contacts within 1.17 times their covalent radii and 0.7 Å of both atoms' shortest: N–Y 5.3 per nm² at 2.48–2.85 Å, Mo–Y 17.7 per nm² at 3.12–3.50 Å", "structure": {"cell_A": [[0.0, 6.253, 0.0], [-9.025, -3.127, 0.0], [0.0, 0.0, 34.56]], "symbols": "Y C Y Y C Y Y C Y Y C Y Y C Y Y C Y Y C Y Y C Y Y C Y Y C Y Mo N Mo Mo N Mo Mo N Mo Mo N Mo Mo N Mo Mo N Mo Mo N Mo Mo N Mo Mo N Mo Mo N Mo Mo N Mo Mo N Mo Mo N Mo Mo N Mo Mo N Mo Mo N Mo Mo N Mo Mo N Mo", "substrate_atoms": 30, "positions_from_the_learned_potential_A": [[-7.2, 2.1, 6.65], [-5.4, 1.06, 7.94], [-7.2, 0.01, 9.33], [-5.43, 1.02, 12.75], [-7.25, -0.0, 14.05], [-7.17, 2.11, 15.45], [-3.59, 2.1, 6.65], [-1.79, 1.06, 7.94], [-3.59, 0.01, 9.33], [-1.81, 1.0, 12.76], [-3.63, -0.04, 14.01], [-3.58, 2.04, 15.46], [-5.4, -1.03, 6.65], [-3.6, 4.18, 7.94], [-5.4, 3.14, 9.33], [-3.64, 4.14, 12.75], [-5.44, 3.11, 14.02], [-5.49, -1.03, 15.46], [-9.01, -1.03, 6.65], [-7.21, -2.07, 7.94], [-9.01, -3.11, 9.33], [-7.25, -2.1, 12.76], [-0.01, 6.23, 14.05], [-0.04, 2.05, 15.48], [-1.79, 5.22, 6.65], [-9.01, 1.06, 7.94], [-1.79, 3.14, 9.33], [-0.01, 4.15, 12.77], [-1.82, 3.11, 14.02], [-1.84, 5.16, 15.45], [-3.17, 2.14, 27.65], [-1.67, 0.56, 27.91], [-3.06, 5.14, 27.58], [-4.64, 0.52, 25.92], [-3.09, 2.03, 25.69], [-4.63, 3.63, 25.78], [-3.1, -1.07, 23.94], [-4.59, 0.47, 23.82], [-3.13, 2.08, 23.64], [-1.6, 0.5, 22.09], [-3.19, -0.98, 21.89], [-1.67, 3.69, 21.76], [-3.18, 2.11, 19.94], [-1.67, 0.55, 20.06], [-3.13, -1.02, 19.79], [-4.68, 0.56, 18.12], [-3.16, 2.11, 17.85], [-4.65, 3.66, 18.07], [-0.16, 5.26, 27.65], [-7.68, 0.56, 27.91], [-0.05, 2.02, 27.58], [-1.63, 3.65, 25.92], [-0.08, 5.16, 25.69], [-1.62, 0.5, 25.78], [-0.09, 2.06, 23.94], [-1.58, 3.6, 23.82], [-0.12, 5.21, 23.64], [-7.62, 0.49, 22.08], [-0.18, 2.15, 21.89], [-7.68, -2.56, 21.77], [-0.16, 5.25, 19.86], [-7.69, 0.58, 20.04], [-0.14, 2.1, 19.79], [-1.61, 3.6, 18.1], [-0.16, 5.25, 17.71], [-1.61, 0.58, 18.04], [-6.18, -0.99, 27.65], [-4.67, 3.69, 27.91], [-6.06, 2.02, 27.58], [-7.64, -2.61, 25.92], [-6.1, -1.1, 25.69], [-7.63, 0.5, 25.78], [-6.11, 2.06, 23.94], [-7.6, 3.6, 23.82], [-6.14, -1.04, 23.64], [-4.61, 3.62, 22.09], [-6.2, 2.14, 21.89], [-4.68, 0.56, 21.76], [-6.15, -1.0, 19.93], [-4.68, 3.69, 20.06], [-6.19, 2.12, 19.78], [-7.68, -2.52, 18.07], [-6.16, -1.01, 17.84], [-7.73, 0.51, 18.04]], "relaxed_positions_A": [[-7.2, 2.1, 6.65], [-5.4, 1.06, 7.94], [-7.2, 0.01, 9.33], [-5.42, 1.04, 12.78], [-7.25, 0.02, 14.03], [-7.18, 2.14, 15.44], [-3.59, 2.1, 6.65], [-1.79, 1.06, 7.94], [-3.59, 0.01, 9.33], [-1.83, 1.03, 12.77], [-3.63, -0.02, 14.03], [-3.56, 2.07, 15.52], [-5.4, -1.03, 6.65], [-3.6, 4.18, 7.94], [-5.4, 3.14, 9.33], [-3.64, 4.16, 12.78], [-5.43, 3.12, 14.02], [-5.53, -1.0, 15.5], [-9.01, -1.03, 6.65], [-7.21, -2.07, 7.94], [-9.01, -3.11, 9.33], [-7.24, -2.08, 12.76], [-0.01, 6.24, 14.03], [-0.05, 2.08, 15.46], [-1.79, 5.22, 6.65], [-9.01, 1.06, 7.94], [-1.79, 3.14, 9.33], [-0.01, 4.17, 12.75], [-1.8, 3.14, 14.01], [-1.83, 5.2, 15.44], [-3.22, 2.19, 27.75], [-1.71, 0.62, 28.01], [-3.1, 5.2, 27.68], [-4.68, 0.58, 26.01], [-3.13, 2.08, 25.78], [-4.67, 3.68, 25.87], [-3.15, -1.02, 24.04], [-4.64, 0.52, 23.92], [-3.18, 2.14, 23.74], [-1.66, 0.56, 22.17], [-3.16, -1.0, 21.96], [-1.66, 3.69, 21.83], [-3.19, 2.12, 20.05], [-1.65, 0.55, 20.12], [-3.16, -0.98, 19.86], [-4.7, 0.59, 18.16], [-3.19, 2.14, 17.97], [-4.68, 3.69, 18.12], [-0.21, 5.32, 27.75], [-7.73, 0.62, 28.01], [-0.1, 2.07, 27.68], [-1.68, 3.7, 26.01], [-0.13, 5.21, 25.78], [-1.67, 0.56, 25.87], [-0.14, 2.11, 24.04], [-1.63, 3.65, 23.92], [-0.17, 5.26, 23.74], [-7.69, 0.56, 22.16], [-0.16, 2.13, 21.95], [-7.69, -2.55, 21.83], [-0.17, 5.27, 19.93], [-7.7, 0.58, 20.11], [-0.17, 2.14, 19.84], [-1.67, 3.64, 18.14], [-0.18, 5.29, 17.77], [-1.67, 0.62, 18.07], [-6.23, -0.93, 27.75], [-4.72, 3.74, 28.01], [-6.11, 2.07, 27.68], [-7.69, -2.55, 26.01], [-6.14, -1.04, 25.78], [-7.68, 0.56, 25.87], [-6.16, 2.11, 24.04], [-7.65, 3.65, 23.92], [-6.19, -0.99, 23.74], [-4.67, 3.69, 22.17], [-6.19, 2.13, 21.96], [-4.68, 0.57, 21.83], [-6.16, -0.98, 20.04], [-4.68, 3.7, 20.14], [-6.2, 2.13, 19.85], [-7.65, -2.51, 18.12], [-6.16, -0.98, 17.95], [-7.72, 0.55, 18.07]], "largest_force_eV_per_A": 0.053}, "run_times": ["structure search with the learned potential PET-MAD and D3 (84 atoms): 108 s on 16 vCPUs (AMD EPYC).", "r²SCAN+rVV10 relaxation of a slab in our DFT code, 2 runs (30 to 84 atoms): 104 to 700 s each on 16 vCPUs (AMD EPYC).", "r²SCAN+rVV10 single point of a slab in our DFT code, 2 runs (30 to 84 atoms): 53 to 372 s each on 16 vCPUs (AMD EPYC).", "r²SCAN+rVV10 relaxation of a slab in our DFT code (54 atoms): 128 s on 16 vCPUs (Intel Xeon).", "r²SCAN+rVV10 single point of a slab in our DFT code (54 atoms): 44 s on 16 vCPUs (AMD EPYC)."]}